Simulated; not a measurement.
{"formula": "CdS", "space_group": "F-43m", "property": "point defect", "of": {"defect": "interstitial Cd"}, "method": {"name": "HSE06 supercell at one k-point, with the atoms relaxed from where r²SCAN left them after a search in PBEsol, and corrected for its size, with r²SCAN's changes of energy in a larger supercell of 128 atoms", "program": "VASP 6.6.1, with our DFT code for the band gap and the permittivities, and pydefect 0.10.1 for the correction", "known_error": "This sort of defect wasn't checked systematically, but donors' levels deeper than 0.1 eV were 0.3 eV from measured ones on average, and anion vacancies' 0.5 eV; those tests had no larger supercell and no relaxation in the hybrid."}, "notes": ["Charges from +2 to 0 were calculated, in a supercell of 54 atoms whose images lie 12.5 Å apart. There, at one mean-value k-point, away from Γ, VASP relaxed eight defect structures with PBEsol, and then, with r²SCAN, the best at each charge that the defect held. A relaxation stops, often at its first step in the second functional, once it is predicted to gain under 4 meV more in the first or 8 meV in the second, and that gain is counted. One that runs out of steps may have up to 50 meV left. The size correction (after Kumagai and Oba) uses a static permittivity of 9.1.", "Only the nearest neighbours are listed, so longer bonds may be left out.", "A shallow level's depth isn't the hybrid's own, since the model takes its mass and permittivity from the study in r²SCAN.", "The remaining notes are on the crystal's structure and ground state.", "The gap in r²SCAN is typically 20 to 30% too narrow, by our tests."], "caution": "Some of these results are doubtful; see the notes after them.", "values": {"host_band_gap_eV": 2.11, "stable_charges": [2, 1, 0], "further_charges_may_be_stable": true, "transition_levels": [{"charges": "+2/+1", "above_valence_band_eV": 2.0, "below_conduction_band_eV": 0.11, "kind": "shallow donor"}, {"charges": "+1/0", "above_valence_band_eV": 2.08, "below_conduction_band_eV": 0.03, "kind": "shallow donor"}]}, "structure": {"cell": {"a": 5.878}, "sites": [["Cd", "4a", 0, 0, 0], ["S", "4c", 0.25, 0.25, 0.25]], "relaxed_in": "r²SCAN", "starting_structure": "a measured one from the Crystallography Open Database"}, "ground_state": {"method": "r²SCAN", "program": "our DFT code", "energy_above_hull_meV_per_atom": 0, "magnetic_order": "none"}, "notes_on_the_results": {"notes": ["VASP then relaxed the perfect cell and four of the defect's structures in HSE06, on the same lattice. The perfect cell's atoms hardly moved. The valence-band top is the perfect cell's highest level, moved by r²SCAN's step from its k-point to the true top, and the gap of 2.1 eV is HSE06's by our DFT code.", "With r²SCAN, VASP also relaxed the states that are stable or nearly so in a larger supercell, of 128 atoms whose images lie 16.6 Å apart, and corrected them likewise. That changed their energies by −0.05 eV at +2, −0.07 eV at +1 and −0.14 eV at 0. HSE06 wasn't run in that cell, and its energies at those charges are given the same changes.", "As the Fermi level rises through the gap, the defect's charge goes from +2 to +1, then 0. (+2/+1) is shallow: no deeper state of its electron was found, and a hydrogen-like model with a calculated band mass of 0.17 free-electron masses binds it by roughly 0.11 eV. (+1/0) is shallow: no deeper state of its electron was found, and a hydrogen-like model with a calculated band mass of 0.17 free-electron masses binds it by roughly 0.027 eV. No negative state was found to be stable in the gap.", "Counting from the valence-band top, the study from r²SCAN's energies, in the same gap, has (+2/+1) shallow, about 0.11 eV from the conduction-band bottom by a hydrogen-like model; (+1/0) shallow, about 0.027 eV from the conduction-band bottom by a hydrogen-like model.", "At a charge of +2, it has 4 S at 2.53 Å.", "At a charge of 0 it can rearrange, but the best such structure that was found misses being stable by 0.52 eV where it comes nearest: it has 4 Cd at 2.77 Å and 6 S at 2.84 to 3.18 Å.", "The defect's own relaxation in HSE06 gained 0.01 eV at +2, 0.00 eV at +1 and 0.01 eV at 0.", "No run was made at a negative charge, since the search stops where PBEsol shows no level of the defect's own for more electrons, so such a state isn't ruled out.", "Another form of this crystal is 3 meV per atom lower, so this one may be unstable to a distortion that this supercell can't hold."]}, "run_times": {"this_property": ["Our DFT code, r²SCAN single point (2 atoms, 6×6×6 k-mesh): 3 s on 4 vCPUs (AMD EPYC).", "Our DFT code, HSE06 single point (2 atoms, 6×6×6 k-mesh): 4 s on 16 vCPUs (AMD EPYC).", "Our DFT code, r²SCAN single point with band energies (2 atoms, 7×7×7 k-mesh, bands at 4 k-points): 4 s on 4 vCPUs (AMD EPYC).", "Our DFT code, r²SCAN DFPT Γ-point phonons, permittivity and Born charges with their ground state (2 atoms, 7×7×7 k-mesh, 9×9×9 k-mesh for the density and further k-points of its own for the field's response): 11 s on 4 vCPUs (AMD EPYC).", "pydefect, finite-size charge corrections, 12 runs: 2 to 3 s each on 4 vCPUs (AMD EPYC), summing to 31 s.", "Its runs, timed or not, include those on the perfect crystal, and the semilocal search for the defect's structures."]}}